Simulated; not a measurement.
{"formula": "Na2PaU2S6", "space_group": "C2/m", "property": "orbital make-up of the electronic states", "method": {"name": "r²SCAN+rVV10, with Löwdin's projections of the states", "program": "our DFT code", "known_error": "In our tests on 61 crystals, our DFT code and VASP agreed within 0.05 eV on a centre and 1 point on a share nine times in ten, but another choice of orbitals often changes a share by 10 to 60% of itself, and typically moves a centre by 0.1 eV, or by 0.3 for an early metal's d and 0.7 for a metal's p."}, "notes": ["Our DFT code projects the states on free atoms' orbitals, made orthogonal by Löwdin's method, and our own script averages over energy, so counts and shares are approximate.", "A shell's centre is the mean energy of the middle 80% of its filled states, over all its element's atoms, and its marks are the means around their 10% and 90% points. Its count includes its share of the bonds, so a formally empty shell has one too.", "In reality the 5f states of Pa and U are much changed by spin–orbit coupling and by correlation, which are left out, so their figures are only a rough guide.", "The shares of the highest filled and the lowest empty state are means over any states that are degenerate with them. Those within 0.3 eV can differ, since a flatter band nearby can outweigh that state.", "The rest of the states lies in shells that aren't named, such as most elements' outer s, or in no orbital, as between the atoms. Most metals' empty p shells aren't projected on, so their neighbours' counts and shares take in part of that weight.", "The d shells of Pa and U are wide enough to take in part of the neighbours' states, so their weight in the filled states can be too high.", "The remaining notes are on the crystal's structure and ground state.", "Few compounds of Pa have been made, so a missing competing phase is likelier than usual.", "A partly filled 5f shell has several states in r²SCAN, and a calculation can end in one that is up to 0.1 eV per atom above the lowest, with another gap and another ranking of the magnetic orders.", "The ground state's moments on protactinium and uranium are the spins alone, without the orbital moments that spin–orbit coupling brings. The real moments on protactinium and uranium, and their order, may be quite different, or they may vanish.", "r²SCAN puts the filled 5f levels of protactinium and uranium too high and the empty ones too low, so the real gap may be much wider than r²SCAN's.", "r²SCAN+rVV10 can choose the wrong magnetic order, or give one to a crystal that really has none."], "caution": "The crystal's structure or ground state is in some doubt; see the notes after the results.", "structure": {"cell": {"a": 6.999, "b": 12.055, "c": 6.994, "beta": 109.28}, "sites": [["Na", "4g", 0, 0.1684, 0], ["Pa", "2c", 0, 0, 0.5], ["U", "4h", 0, 0.3358, 0.5], ["S", "4i", 0.245, 0, 0.2667], ["S", "8j", 0.2379, 0.166, 0.7303]], "relaxed_in": "r²SCAN+rVV10", "starting_structure": "a calculated one from the Alexandria database"}, "values": {"filled_shells": {"Pa 6d": {"electrons_per_atom": 2.4, "centre_eV": null, "lower_mark_eV": null, "upper_mark_eV": -2.2}, "Pa 5f": {"electrons_per_atom": 1.8, "centre_eV": -1.24, "lower_mark_eV": -3.7, "upper_mark_eV": 0.0}, "U 6d": {"electrons_per_atom": 2.1, "centre_eV": null, "lower_mark_eV": null, "upper_mark_eV": -2.4}, "U 5f": {"electrons_per_atom": 3.1, "centre_eV": -0.65, "lower_mark_eV": -3.1, "upper_mark_eV": -0.1}, "S 3p": {"electrons_per_atom": 4.6, "centre_eV": -3.76, "lower_mark_eV": -4.9, "upper_mark_eV": -2.9}}, "shares_within_0.3_eV_of_the_valence_band_top_percent": {"U 5f": 55, "Pa 5f": 31, "S 3p": 5, "U 6d": 5, "Pa 6d": 2, "the rest": 2}, "shares_within_0.3_eV_of_the_conduction_band_bottom_percent": {"U 6d": 39, "U 5f": 14, "Pa 5f": 14, "Pa 6d": 14, "S 3p": 11, "the rest": 8}, "shares_of_the_highest_filled_state_percent": {"Pa 5f": 73, "U 5f": 18, "S 3p": 3, "U 6d": 3, "Pa 6d": 1, "the rest": 1}, "shares_of_the_lowest_empty_state_percent": {"U 6d": 54, "Pa 6d": 21, "S 3p": 14, "U 5f": 2, "the rest": 9}, "other_spins_edge_below_the_valence_band_top_eV": 2.65, "other_spins_edge_above_the_conduction_band_bottom_eV": 0.52, "top_and_bottom_have_opposite_spins": false}, "ground_state": {"method": "r²SCAN+rVV10", "program": "our DFT code", "energy_above_hull_meV_per_atom": 76, "magnetic_order": "ferromagnetic", "kind_of_order_is_decided_in_this_method": false}, "notes_on_the_results": {"notes": ["Part of Pa 6d lies far down, among the s bands, which pull its lower mark down to −13.5 eV, and can pull its centre too, which comes out at −5.42 eV, so neither is given as a value.", "Part of U 6d lies far down, among the s bands, which pull its lower mark down to −13.4 eV, and can pull its centre too, which comes out at −5.26 eV, so neither is given as a value.", "Energies are from the valence-band top, and states are counted down to −12 eV, or −17 for Pa 6d, U 6d and S 3p. A shell may have gaps between its marks, so its centre is a mean and needn't be a level. Weight in a distant band can pull a mark far out, and the centre too.", "The remaining notes are on the crystal's structure and ground state.", "The magnetic order is undecided, since the lowest states are too close to rank with confidence.", "The gap depends on the order: in r²SCAN+rVV10 and on the same k-points, another state, with opposed spins and no net moment, has a gap of 0.27 eV."]}, "run_times": {"this_property": ["Our DFT code, r²SCAN+rVV10 single point with density of states (11 atoms, 6×6×6 k-mesh, 900-point k-mesh for the density of states, spin-polarised): 3.5 min on 16 vCPUs (Intel Xeon)."]}}